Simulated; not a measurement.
{"formula": "BaRh2Cu3", "space_group": "Cmcm", "property": "relaxed structure and formation energy", "method": {"name": "r²SCAN", "program": "dft", "known_error": "On alloys and other crystals with few anions or none in our tests, it missed measured formation enthalpies by 0.05 eV per atom and volumes by 1.5% on average. Its competing phases and elements may have used any of our builds. Put on one zero, their energies agreed within 0.13 meV per atom in nine of ten, but about one magnetic run in fifty ended in another state."}, "notes": ["A learned potential took the relaxation's first steps, and DFT finished it. No distortion of lower symmetry was looked for, except any that an order of spins or orbitals brings, so the crystal may be unstable against one.", "The hull is built from a list of measured and predicted phases of these elements, in the same method. Most of those were relaxed by a learned potential and then loosely by DFT, which in a few left the potential's cell as it was.", "In our tests the cohesive energies of 22 transition metals missed by 0.4 eV per atom on average, and a compound carries its elements' errors in proportion.", "The states at the Fermi level are averaged over about 0.1 eV.", "A label such as Cu1 counts that element's sites, in the structure's order.", "The formation energy is relative to bcc Ba, fcc Rh and fcc Cu.", "Our list of phases has no other structure of this formula, so none was compared.", "The calculation leaves out spin–orbit coupling, which is strong on Rh, and can change or remove the moments, and with them the order and any gap."], "caution": "Some of these results are doubtful; see the notes after them.", "values": {"formation_energy_eV_per_atom": -0.06, "energy_above_hull_meV_per_atom": 38, "cohesive_energy_eV_per_atom": 4.16, "band_gap_eV": 0.0, "states_at_fermi_level_per_eV_per_atom": 0.48, "unenhanced_sommerfeld_coefficient_mJ_per_K2_per_mol_of_atoms": 1.14, "density_g_per_cm3": 8.09, "volume_Å3_per_atom": 18.26, "magnetic_order": "antiferromagnetic", "kind_of_order_is_decided_in_this_method": true, "net_moment_μB_per_formula_unit": 0.0, "dimensions_of_bonding": 3, "is_polar": false, "nearest_neighbours_Å": {"Rh–Cu": 2.53, "Ba–Cu": 3.13}, "neighbours": {"Ba": "11 Cu (9 at 3.13 to 3.34 and 2 at 4.03 Å), 8 Rh (4 at 3.60 and 4 at 3.64 Å) and 2 Ba at 3.94 Å", "Rh": "6 Cu (2 at 2.53, 2 at 2.54 and 2 at 2.55 Å), 2 Rh at 2.57 Å and 4 Ba (2 at 3.60 and 2 at 3.64 Å) [distorted icosahedron]", "Cu1": "4 Rh at 2.55 Å, 4 Cu (2 at 2.61 and 2 at 2.85 Å) and 3 Ba (1 at 3.28 and 2 at 3.29 Å)", "Cu2": "4 Rh (2 at 2.53 and 2 at 2.54 Å), 3 Cu (1 at 2.61 and 2 at 2.76 Å) and 4 Ba (1 at 3.13, 2 at 3.34 and 1 at 4.03 Å) [1 more Cu at 3.99 Å]"}, "lowest_mixture_of_other_formulas": [{"formula": "BaRh2Cu", "space_group": "R3m", "share_of_atoms": 0.667, "formation_energy_eV_per_atom": -0.147, "structure_is_from": "Alexandria"}, {"formula": "Cu", "share_of_atoms": 0.333}], "energy_above_that_mixture_meV_per_atom": 38}, "structure": {"cell": {"a": 10.255, "b": 8.309, "c": 5.143}, "sites": [["Ba", "4c", 0, 0.1793, 0.25], ["Rh", "8e", 0.2937, 0, 0], ["Cu", "4c", 0, 0.5739, 0.25], ["Cu", "8g", 0.2028, 0.7635, 0.25]], "relaxed_in": "r²SCAN", "before_relaxation": {"source": "a calculated one from the Alexandria database", "space_group": "Cmcm", "cell": {"a": 10.338, "b": 8.411, "c": 5.21}, "sites": [["Ba", "4c", 0, 0.1803, 0.25], ["Rh", "8e", 0.2926, 0, 0], ["Cu", "4c", 0, 0.5722, 0.25], ["Cu", "8g", 0.2016, 0.7636, 0.25]]}}, "notes_on_the_results": {"notes": ["DFT often gives a metal weak moments that the real one lacks, so this one's may not be real."]}, "run_times": {"relaxation_and_ground_state": ["The learned potential PET-MAD, first guess at the structure, which DFT may not use (12 atoms): 14 s on 4 vCPUs (AMD EPYC).", "r²SCAN single point, 9 runs (12 atoms): from 17 s (192 k-points, light settings) to 1.9 min (180 k-points, spin-polarised, light settings) on 4 vCPUs, summing to 5.4 min.", "r²SCAN single point, 14 runs: from 12 s (12 atoms, 180 k-points, spin-polarised, light settings) to 89 s (24 atoms, 96 k-points, spin-polarised, light settings) on 16 vCPUs (AMD EPYC), summing to 8.3 min.", "r²SCAN relaxation, 4 runs (12 atoms): from 12 s (192 k-points, 4 steps) to 54 s (448 k-points, spin-polarised, 4 steps) on 16 vCPUs (AMD EPYC), summing to 99 s.", "r²SCAN single point, 2 runs (24 atoms, 96 k-points, spin-polarised, light settings): 1.7 to 1.8 min each on 16 vCPUs (AMD EPYC).", "r²SCAN single point with band energies (12 atoms, 448 k-points, bands at 185 k-points, spin-polarised): 51 s on 16 vCPUs (AMD EPYC).", "Together these used 4.2 vCPU-hours."]}}